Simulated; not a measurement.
{"formula": "RhPd2PtGe2", "space_group": "Pmc2_1", "property": "electric field gradients and quadrupole couplings", "method": {"name": "r²SCAN", "program": "our DFT code", "known_error": "These runs use's own PAW data, which differ from the ground state's."}, "notes": ["The gradients are for atoms at rest. Vzz is the tensor's principal value of largest size. A coupling is the size of eQVzz/h, for the isotope's tabulated quadrupole moment Q (Stone, IAEA, INDC(NDS)-0833, 2021). A site's number counts its element's sites in the structure's order.", "Spin–orbit coupling is left out, which can move the gradients at and beside Pt. In our tests it moved some heavy elements' by next to nothing, and Bi's in Bi₂Se₃ by over half.", "We haven't compared a gradient at Pt with measurement, so the known error doesn't cover it."], "caution": "Some of these results are doubtful; see the notes after them.", "values": {"sites": {"Rh": {"Vzz_1e21_V_per_m2": 1.07, "asymmetry": 0.87}, "Pd1": {"Vzz_1e21_V_per_m2": -1.28, "asymmetry": 0.82, "isotope": "105Pd", "quadrupole_coupling_size_MHz": 20.5, "highest_NQR_line_MHz": 5.58}, "Pd2": {"Vzz_1e21_V_per_m2": 2.47, "asymmetry": 0.53, "isotope": "105Pd", "quadrupole_coupling_size_MHz": 39.4, "highest_NQR_line_MHz": 11.2}, "Pt": {"Vzz_1e21_V_per_m2": -5.15, "asymmetry": 0.91, "Vzz_axis": "along a"}, "Ge1": {"Vzz_1e21_V_per_m2": 3.88, "asymmetry": 0.97, "isotope": "73Ge", "quadrupole_coupling_size_MHz": 18.4, "highest_NQR_line_MHz": 2.82}, "Ge2": {"Vzz_1e21_V_per_m2": 4.4, "asymmetry": 0.56, "isotope": "73Ge", "quadrupole_coupling_size_MHz": 20.8, "highest_NQR_line_MHz": 3.38}}}, "structure": {"cell": {"a": 3.937, "b": 7.654, "c": 5.925}, "sites": [["Rh", "2a", 0, 0.0723, 0], ["Pd", "2a", 0, 0.3228, 0.3819], ["Pd", "2b", 0.5, 0.427, 0.0695], ["Pt", "2b", 0.5, 0.1834, 0.6759], ["Ge", "2a", 0, 0.36, 0.8029], ["Ge", "2b", 0.5, 0.1284, 0.2622]], "relaxed_in": "r²SCAN", "starting_structure": "a calculated one from the Alexandria database"}, "ground_state": {"method": "r²SCAN", "program": "our DFT code", "energy_above_hull_meV_per_atom": 20, "magnetic_order": "none"}, "notes_on_the_results": {"notes": ["By Löwdin's projections in our DFT code, Pt's d orbitals hold 9.01 electrons, and dxy + dx²−y² − (dxz + dyz)/2 − dz² is −0.01, with z along the axis of Vzz. These counts move charge from anions to cations, so they compare only between sites with like neighbours, and to about 0.03 electron. A positive imbalance makes Vzz more positive, but uneven p orbitals, which aren't counted, often outweigh it.", "The gradient at Pd1, Pd2 and Pt is what is left of large parts that cancel. In our repeats of gradients over 0.3 × 10²¹ V/m² that passed our other checks, our DFT code's and VASP's sizes differed by over a quarter at 3 of 36 sites of Pd.", "At Rh, Pd1, Pd2, Ge1 and Ge2, a coarser mesh of k-points may change the gradient by up to a quarter, or by 0.04 × 10²¹ V/m² where it is small.", "Where the asymmetry is near 1, Vzz's sign and axis say little."]}, "run_times": {"this_property": ["Our DFT code, r²SCAN single point with electric field gradients (12 atoms, 1,056 k-points): 4.4 min on 4 vCPUs (Intel Xeon).", "Our DFT code, r²SCAN single point with electric field gradients on a coarser k-mesh as a check (12 atoms, 500 k-points): 91 s on 4 vCPUs (Intel Xeon).", "Our DFT code, r²SCAN single point (12 atoms, 500 k-points): 1.7 min on 4 vCPUs (AMD EPYC).", "Together these used 31 vCPU-minutes."]}}